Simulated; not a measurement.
{"series": "Ge in the voids of amorphous alloys that are about half Co", "what_changes": "the other metal", "about": "These values are gathered from the members' own records, and the series may have further members that aren't given here. A pair of members is compared in the methods that have both. The methods disagree on it if two put it in opposite orders, each by more than any stated margin, and it's otherwise too close to tell if one is within that margin. Signs are counted likewise. A percentage is null where the mean size is within the margin. Agreement between methods doesn't show that they're right.", "quantities": [{"quantity": "the mean solution energy of an extra atom that was put into a void, against its element, in eV", "methods_and_checks": ["Plane-wave PAW DFT, on paths that a learned potential proposed, in cells of 100 to 120 atoms that learned potentials quenched. The other methods are single points on them, and PBEsol's and RPBE's are scaled to their own volumes. This missed its check. In 16 scored cases in glasses of metals alone, the main method's mean barrier was on average 48% from the measured activation energy of diffusion (Hahn et al., 1987; Dörner and Mehrer, 1991; Sharma et al., 1994; Faupel et al., 2003; Rigoni et al., 2024), and too low in all, where our mark was 20%. So these single hops' barriers and rates shouldn't be taken for those of long-range diffusion. Changes between guests in one glass were off by a mean of 0.18 eV, or 65% of their measured size, and 8 of the 8 over 0.3 eV had the right sign. Ag's mean barrier in CuZr was 32% over a doubtful measurement that we had set aside beforehand. No solution energy was checked. Sites differ, so in nitrides and carbides a case's mean solution energy has a standard error of about 0.24 eV (34% of its typical size), and its mean barrier one of 0.23 eV (18%). In other hosts those are 0.16 eV (26%) and 0.18 eV (16%)."], "members": [{"member": "amorphous Co₅₀Ti₅₀"}, {"member": "amorphous Co₅₀Zr₅₀"}, {"member": "amorphous Co₅₀Ta₅₀"}, {"member": "amorphous Co₅₅W₄₅"}]}, {"quantity": "the mean barrier of the lowest single hop that was found from where it came to rest, in eV", "methods_and_checks": ["Plane-wave PAW DFT, on paths that a learned potential proposed, in cells of 100 to 120 atoms that learned potentials quenched. The other methods are single points on them, and PBEsol's and RPBE's are scaled to their own volumes. This missed its check. In 16 scored cases in glasses of metals alone, the main method's mean barrier was on average 48% from the measured activation energy of diffusion (Hahn et al., 1987; Dörner and Mehrer, 1991; Sharma et al., 1994; Faupel et al., 2003; Rigoni et al., 2024), and too low in all, where our mark was 20%. So these single hops' barriers and rates shouldn't be taken for those of long-range diffusion. Changes between guests in one glass were off by a mean of 0.18 eV, or 65% of their measured size, and 8 of the 8 over 0.3 eV had the right sign. Ag's mean barrier in CuZr was 32% over a doubtful measurement that we had set aside beforehand. No solution energy was checked. Sites differ, so in nitrides and carbides a case's mean solution energy has a standard error of about 0.24 eV (34% of its typical size), and its mean barrier one of 0.23 eV (18%). In other hosts those are 0.16 eV (26%) and 0.18 eV (16%)."], "members": [{"member": "amorphous Co₅₀Ti₅₀"}, {"member": "amorphous Co₅₀Zr₅₀"}, {"member": "amorphous Co₅₀Ta₅₀"}, {"member": "amorphous Co₅₅W₄₅"}]}, {"quantity": "the mean energy at that hop's top, against the guest's element, in eV", "methods_and_checks": ["Plane-wave PAW DFT, on paths that a learned potential proposed, in cells of 100 to 120 atoms that learned potentials quenched. The other methods are single points on them, and PBEsol's and RPBE's are scaled to their own volumes. This missed its check. In 16 scored cases in glasses of metals alone, the main method's mean barrier was on average 48% from the measured activation energy of diffusion (Hahn et al., 1987; Dörner and Mehrer, 1991; Sharma et al., 1994; Faupel et al., 2003; Rigoni et al., 2024), and too low in all, where our mark was 20%. So these single hops' barriers and rates shouldn't be taken for those of long-range diffusion. Changes between guests in one glass were off by a mean of 0.18 eV, or 65% of their measured size, and 8 of the 8 over 0.3 eV had the right sign. Ag's mean barrier in CuZr was 32% over a doubtful measurement that we had set aside beforehand. No solution energy was checked. Sites differ, so in nitrides and carbides a case's mean solution energy has a standard error of about 0.24 eV (34% of its typical size), and its mean barrier one of 0.23 eV (18%). In other hosts those are 0.16 eV (26%) and 0.18 eV (16%)."], "members": [{"member": "amorphous Co₅₀Ti₅₀"}, {"member": "amorphous Co₅₀Zr₅₀"}, {"member": "amorphous Co₅₀Ta₅₀"}, {"member": "amorphous Co₅₅W₄₅"}]}]}